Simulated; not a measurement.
{"formula": "BeO", "space_group": "P6_3mc", "property": "sound speeds, the Debye temperature, and rough estimates of the thermal conductivity", "method": {"name": "Christoffel's equation for sound, starting from the crystal as relaxed in revTPSS", "program": "VASP 6.6.1", "run_in": "revTPSS", "by_quantity": ["Debye temperature, longitudinal speed of sound, transverse speed of sound: revTPSS, from the elastic constants"], "in_general": "The elastic constants, from strained cells in the ground state's own method, give the speeds and the Debye temperature. Cahill's model gives the conductivity of a glass, and Slack's formula a rough one for the crystal, with no scattering calculated and the anharmonicity guessed from Poisson's ratio. In our test on 51 measured crystals, with r²SCAN's elastic constants, Slack's was typically off by a factor of 2.6, either way. The ground state's own program gives the stresses. Our own scripts fit the elastic constants to them, and apply the published formulas."}, "values": {"longitudinal_sound_speed_of_a_polycrystal_in_km/s": 11.86, "shear_sound_speed_of_a_polycrystal_in_km/s": 7.21, "Debye_mean_of_the_sound_speeds_in_km/s": 7.95, "highest_sound_speed_in_any_direction_in_km/s": 12.58, "lowest_sound_speed_in_any_direction_in_km/s": 6.76, "acoustic_impedance_of_a_polycrystal_in_MRayl": 35.3, "Debye_temperature_from_the_elastic_constants_in_K": 1239, "least_lattice_thermal_conductivity_at_300_K_by_Cahill's_model_in_W/(m_K)": 1.94, "lattice_thermal_conductivity_at_300_K_by_Slack's_formula_in_W/(m_K)": 114.4}, "structure": {"cell": {"a": 2.705, "c": 4.395}, "sites": [["Be", "2b", "1/3", "2/3", 0], ["O", "2b", "1/3", "2/3", 0.3776]], "relaxed_in": "revTPSS", "starting_structure": "a measured one from the Crystallography Open Database"}, "notes_on_the_results": {"notes": ["Sound, from the elastic constants by VASP's revTPSS: in a polycrystal 11.86 km/s lengthwise and 7.21 in shear, from a bulk modulus of 213 GPa, a shear modulus of 155 GPa and a density of 2.98 g/cm³. Its acoustic impedance is 35.3 MRayl.", "The three waves' speeds in km/s are 12.06, 7.28 and 6.76 along a; 12.58, 6.76 and 6.76 along c. Over all directions they range from 6.76 to 12.58.", "Debye temperature: 1239 K, from a mean speed of 7.95 km/s, which is over the single crystal's directions and weights the slowest waves most.", "Cahill's model gives 1.94 W/(m K) at 300 K for the conductivity that its lattice would have as a glass, which is roughly the least that it could have.", "Slack's formula gives 110 W/(m K) at 300 K, for 4 atoms in the primitive cell and a Grüneisen parameter of 1.31, which is only guessed from Poisson's ratio, 0.21. No scattering of phonons was calculated."]}, "run_times": {"this_calculation": ["The learned potential PET-OMat, finite-difference Hessian to precondition DFT's relaxation, 4 runs (4 atoms): 12 to 14 s each on 4 vCPUs (AMD EPYC), summing to 52 s.", "VASP, revTPSS relaxation in a fixed cell for the elastic constants, 4 runs (4 atoms, 847 k-points): from 29 s (2 steps) to 73 s (3 steps) on 4 vCPUs (AMD EPYC), summing to 3.4 min.", "Together these used 17 vCPU-minutes."]}}